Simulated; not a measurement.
{"formula": "Nb6Mo3Mn", "space_group": "P2_1/m", "property": "magnetic ground state among collinear orders", "method": {"name": "r²SCAN", "program": "dft", "known_error": "On metals of V to Ni other than oxides and halides in our tests, it told rightly whether a magnet has a net moment or is an antiferromagnet in 82 of 96, made strong magnets' net moments 14% too large on average, and gave moments to 13 of 22 that have no magnetic order. Its competing phases and elements may have used any of our builds. Put on one zero, their energies agreed within 0.13 meV per atom in nine of ten, but about one magnetic run in fifty ended in another state."}, "notes": ["The moments are spins alone, and a site's is that within a sphere whose radius is about 0.4 of its atom's shortest bond.", "A label such as Nb2 counts that element's sites, in the structure's order.", "Plain r²SCAN's moments in the antiferromagnetic metals that we tested were about right where the measured ones are large, but 1 to 2 μB too high where those are about 2 μB or less. Plain r²SCAN also gives moments, small or large, to many metals that have no magnetic order."], "caution": "Some of these results are doubtful; see the notes after them.", "values": {"magnetic_order": "antiferromagnetic", "kind_of_order_is_decided_in_this_method": true, "net_moment_μB_per_formula_unit": 0.0, "site_moments_μB": {"Nb2": [0.36, -0.36], "Nb3": [0.09, -0.09], "Nb4": [0.12, -0.12], "Nb5": [0.36, -0.36], "Nb6": [0.09, -0.09], "Mo1": [0.04, -0.04], "Mo3": [0.03, -0.03], "Mn": [3.1, -3.1]}, "list_of_orders": [{"order": "the ground state's order (spins opposed in none of the Mn–Mn pairs at 3.16 Å, all at 7.22 Å and all at 8.00 Å)", "energy_meV_per_magnetic_atom": -48}, {"order": "spins opposed in none of the Mn–Mn pairs at 3.16 Å, all at 7.22 Å and none at 8.00 Å", "energy_meV_per_magnetic_atom": -41}, {"order": "spins opposed in none of the Mn–Mn pairs at 3.16 Å, none at 7.22 Å and all at 8.00 Å", "energy_meV_per_magnetic_atom": -17.2}, {"order": "parallel spins", "energy_meV_per_magnetic_atom": 0}, {"order": "spins opposed in all of the Mn–Mn pairs at 3.16 Å, none at 7.22 Å and all at 8.00 Å", "energy_meV_per_magnetic_atom": 102}]}, "structure": {"cell": {"a": 7.916, "b": 4.545, "c": 9.691, "beta": 105.85}, "sites": [["Nb", "2e", 0.0471, 0.25, 0.3992], ["Nb", "2e", 0.2472, 0.25, 0.9958], ["Nb", "2e", 0.3527, 0.25, 0.2922], ["Nb", "2e", 0.4456, 0.25, 0.599], ["Nb", "2e", 0.656, 0.25, 0.2004], ["Nb", "2e", 0.8563, 0.25, 0.8026], ["Mo", "2e", 0.1539, 0.25, 0.702], ["Mo", "2e", 0.7485, 0.25, 0.5017], ["Mo", "2e", 0.9472, 0.25, 0.0989], ["Mn", "2e", 0.5493, 0.25, 0.9037]], "relaxed_in": "r²SCAN", "starting_structure": "a calculated one from the Alexandria database"}, "ground_state": {"method": "r²SCAN", "program": "dft", "energy_above_hull_meV_per_atom": 39}, "notes_on_the_results": {"notes": ["By their coarse meshes of k-points, the list's energies can be several meV off.", "Spins are parallel out to 7.17 Å, and opposed in all of the Mn–Mn pairs at 7.23 Å and in all at 7.92 Å. The spins form alternating (101) layers, 5.2 Å apart.", "This is the lowest state found from ten collinear starts. The list's distances and energies, per Mn, are from rougher runs with fewer k-points, on the structure relaxed from parallel spins. With the two compared states relaxed and with the full k-points, this state lies 59 meV per Mn below parallel spins. The list leaves out further states, from +27 up."]}}